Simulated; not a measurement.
{"formula": "FeSbS", "space_group": "P2_1/c", "property": "point defect", "of": {"defect": "Fe vacancy"}, "method": {"name": "HSE06 supercell at one k-point, with the atoms held where r²SCAN left them after a search in PBEsol, and corrected for its size", "program": "VASP 6.6.1, with our DFT code for the band gap and the permittivities, and pydefect 0.10.1 for the correction", "known_error": "This sort of defect wasn't checked systematically, but donors' levels deeper than 0.1 eV were 0.3 eV from measured ones on average, and anion vacancies' 0.5 eV."}, "notes": ["Charges from +2 to −4 were calculated, in a supercell of 72 atoms whose images lie 11.2 Å apart. There, at one mean-value k-point, away from Γ, VASP relaxed 17 defect structures with PBEsol, and then, with r²SCAN, the best at each charge that the defect held. A relaxation stops, often at its first step in the second functional, once it is predicted to gain under 4 meV more in the first or 8 meV in the second, and that gain is counted. One that runs out of steps may have up to 50 meV left. The size correction (after Kumagai and Oba) uses a static permittivity of 33 to 35 by axis.", "VASP then ran HSE06 on seven of the defect's structures and on the perfect cell, with the atoms held. Those are the states that were stable in r²SCAN or might become so, and the hybrid hasn't tested any other charge. The valence-band top is the perfect cell's highest level, moved by r²SCAN's step from its k-point to the true top, and the gap of 1.3 eV is HSE06's by our DFT code. These values leave out spin–orbit coupling, which hardly changes the ground state's gap."], "caution": "Some of these results are doubtful; see the notes after them.", "values": {"stable_charges": null, "transition_levels": null}, "structure": {"cell": {"a": 6.018, "b": 5.908, "c": 5.996, "beta": 112.19}, "sites": [["Fe", "4e", 0.1986, 0.0169, 0.1972], ["Sb", "4e", 0.3527, 0.6319, 0.1305], ["S", "4e", 0.1415, 0.137, 0.8288]], "relaxed_in": "r²SCAN", "starting_structure": "a measured one from the Crystallography Open Database"}, "ground_state": {"method": "r²SCAN", "program": "our DFT code", "energy_above_hull_meV_per_atom": 114, "magnetic_order": "none"}, "notes_on_the_results": {"notes": ["Its levels in HSE06 aren't settled, since not every run finished soundly.", "Counting from the valence-band top, the study from r²SCAN's energies, in the same gap, has (+1/0) at 0.73 eV; (0/−1) at 0.80 eV; (−1/−2) at 1.13 eV.", "These further numbers aren't settled. By HSE06's own states, at +2, 0, −1, −2, −3 and −4, (0/−1) lies 0.66 eV above the valence-band top, (−1/−2) lies 0.44 eV below the conduction-band bottom and (−2/−3) lies 0.07 eV below the conduction-band bottom. The energy of so spread an electron depends on the cell. At its one k-point, the perfect crystal's lowest empty level lies 0.00 eV above the conduction-band bottom, and the electron gains up to 0.11 eV by exchange with itself.", "The remaining notes are on the crystal's structure and ground state.", "Without spin–orbit coupling, a narrow gap in r²SCAN of a compound of Sb, Te, Hg or Tl can be too wide as well as too narrow."]}, "run_times": {"this_property": ["Our DFT code, r²SCAN single point (12 atoms, 48 k-points): 9 s on 4 vCPUs (AMD EPYC).", "Our DFT code, HSE06 single point with band energies (12 atoms, 80 k-points, bands at 4 k-points): 2.6 min on 16 vCPUs (AMD EPYC).", "Our DFT code, HSE06 single point (12 atoms, 80 k-points): 82 s on 16 vCPUs (AMD EPYC).", "Our DFT code, r²SCAN single point with band energies (12 atoms, 96 k-points, bands at 4 k-points): 12 s on 4 vCPUs (AMD EPYC).", "Our DFT code, r²SCAN DFPT Γ-point phonons, permittivity and Born charges with their ground state (12 atoms, 120 k-points, further k-points of its own for the field's response): 58 s on 16 vCPUs (AMD EPYC).", "pydefect, finite-size charge corrections, 25 runs: 2 to 4 s each on 4 vCPUs, summing to 67 s.", "Its runs, timed or not, include those on the perfect crystal, and the semilocal search for the defect's structures."]}}